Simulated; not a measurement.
{"formula": "MgMnSb2S4Br2", "space_group": "C2/m", "property": "orbital make-up of the electronic states", "method": {"name": "r²SCAN+rVV10, with Löwdin's projections of the states", "program": "our DFT code", "known_error": "In our tests on 61 crystals, our DFT code and VASP agreed within 0.05 eV on a centre and 1 point on a share nine times in ten, but another choice of orbitals often changes a share by 10 to 60% of itself, and typically moves a centre by 0.1 eV, or by 0.3 for an early metal's d and 0.7 for a metal's p."}, "notes": ["Our DFT code projects the states on free atoms' orbitals, made orthogonal by Löwdin's method, and our own script averages over energy, so counts and shares are approximate.", "A shell's centre is the mean energy of the middle 80% of its filled states, over all its element's atoms, and its marks are the means around their 10% and 90% points. Its count includes its share of the bonds, so a formally empty shell has one too.", "The shares of the highest filled and the lowest empty state are means over any states that are degenerate with them. Those within 0.3 eV can differ, since a flatter band nearby can outweigh that state.", "The rest of the states lies in shells that aren't named, such as most elements' outer s, or in no orbital, as between the atoms. Most metals' empty p shells aren't projected on, so their neighbours' counts and shares take in part of that weight.", "These states are calculated without spin–orbit coupling, which would split Br 4p and Sb 5p.", "The remaining notes are on the crystal's structure and ground state.", "A non-collinear magnetic order, of which none was calculated, may be lower.", "Without a U, the gap in r²SCAN+rVV10 of a compound with moments on an open d shell can be several times too narrow.", "r²SCAN+rVV10 can choose the wrong magnetic order, or give one to a crystal that really has none."], "structure": {"cell": {"a": 12.587, "b": 3.834, "c": 9.543, "beta": 91.45}, "sites": [["Mg", "2a", 0, 0, 0], ["Mn", "2c", 0, 0, 0.5], ["Sb", "4i", 0.2906, 0, 0.6907], ["S", "4i", 0.0738, 0, 0.2592], ["S", "4i", 0.3609, 0, 0.4495], ["Br", "4i", 0.3668, 0, 0.0669]], "relaxed_in": "r²SCAN+rVV10", "starting_structure": "a calculated one from the Open Quantum Materials Database"}, "values": {"filled_shells": {"Mn 3d": {"electrons_per_atom": 5.3, "centre_eV": -2.68, "lower_mark_eV": -4.2, "upper_mark_eV": -0.7}, "Sb 5s": {"electrons_per_atom": 1.9, "centre_eV": -8.32, "lower_mark_eV": -13.6, "upper_mark_eV": -1.6}, "Sb 5p": {"electrons_per_atom": 2.3, "centre_eV": null, "lower_mark_eV": null, "upper_mark_eV": -1.6}, "S 3p": {"electrons_per_atom": 4.8, "centre_eV": -3.14, "lower_mark_eV": null, "upper_mark_eV": -1.0}, "Br 4p": {"electrons_per_atom": 5.7, "centre_eV": -2.55, "lower_mark_eV": -4.3, "upper_mark_eV": -1.5}}, "shares_within_0.3_eV_of_the_valence_band_top_percent": {"S 3p": 55, "Mn 3d": 30, "Sb 5p": 4, "Br 4p": 4, "Sb 5s": 3, "the rest": 4}, "shares_within_0.3_eV_of_the_conduction_band_bottom_percent": {"Sb 5p": 60, "S 3p": 15, "Mn 3d": 4, "Br 4p": 2, "Sb 5s": 1, "the rest": 18}, "shares_of_the_highest_filled_state_percent": {"S 3p": 55, "Mn 3d": 26, "Sb 5p": 6, "Br 4p": 4, "Sb 5s": 4, "the rest": 6}, "shares_of_the_lowest_empty_state_percent": {"Sb 5p": 63, "S 3p": 10, "Mn 3d": 4, "Sb 5s": 2, "Br 4p": 1, "the rest": 20}}, "ground_state": {"method": "r²SCAN+rVV10", "program": "our DFT code", "energy_above_hull_meV_per_atom": 0, "magnetic_order": "antiferromagnetic"}, "notes_on_the_results": {"notes": ["Part of Sb 5p lies far down, among the s bands, which pull its lower mark down to −12.6 eV, and can pull its centre too, which comes out at −4.68 eV, so neither is given as a value.", "Part of S 3p lies far down, among the s bands, which pull its lower mark down to −5.9 eV, so that isn't given as a value.", "Energies are from the valence-band top, and states are counted down to −12 eV, or −17 for Sb 5s, Sb 5p, S 3p and Br 4p. A shell may have gaps between its marks, so its centre is a mean and needn't be a level. Weight in a distant band can pull a mark far out, and the centre too."]}, "run_times": {"this_property": ["Our DFT code, r²SCAN+rVV10 single point with density of states (20 atoms, 63 k-points, 450-point k-mesh for the density of states, spin-polarised): 92 s on 16 vCPUs (Intel Xeon)."]}}